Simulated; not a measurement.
{"formula": "CaAgSbTe3", "space_group": "P2_1/m", "property": "doping limits", "method": {"name": "r²SCAN+rVV10 supercells of the charged native defects, at one k-point, corrected for their size, and set against HSE06's band edges", "program": "VASP 6.6.1, with our DFT code for the band edges and the permittivity, and pydefect 0.10.1 for the correction", "known_error": "Where two crystals' limits differed by 0.75 eV or more, the one with the lower value had reached the higher measured carrier density in 26 of 26 p-type pairs, mostly against three oxides, and 36 of 47 n-type ones, and in wide gaps the limits can be too hopeful by 0.7 eV or more."}, "notes": ["The limits are from vacancies of Ag, Ca, Sb and Te; interstitial Ag, Ca, Sb and Te; the antisites Te on Ag, Te on Ca, Te on Sb, Ag on Te, Ca on Te, Ca on Ag, Sb on Ag, Sb on Ca, Ag on Ca, Ag on Sb, Ca on Sb and Sb on Te. Net charges are in brackets, with any spin. With its electrons paired, each is taken at its usual charges, or, if it has none, at growing charges of both signs, up to one that is too great for it, and beyond 4 only as far as its ions' full charges lead. Unpaired electrons are tried where one of those states has a level for them. A listed state needn't be the defect's stable one anywhere in the gap, and at a high charge may include carriers that the host traps beside it. The supercell has 48 atoms, and its images lie 11.6 Å apart. There, at one mean-value k-point, away from Γ, VASP relaxed 118 defect structures with PBEsol, and then, with r²SCAN+rVV10, each defect's best at each charge that it held. A relaxation stops, often at its first step in the second functional, once it is predicted to gain under 4 meV more in the first or 8 meV in the second, and that gain is counted. One that runs out of steps may have up to 50 meV left. The size correction (after Kumagai and Oba) uses a static permittivity of 28 to 100 by axis.", "A limit is the Fermi level at which the first of these native defects costs nothing, and says nothing of whether a dopant dissolves or is shallow.", "The remaining notes are on the crystal's structure and ground state.", "r²SCAN+rVV10 puts Cu's and Ag's filled d levels too high, so such a compound's gap is typically 0.6 to 1.1 eV too narrow, and can close.", "With spin–orbit coupling a gap in r²SCAN+rVV10 is usually too narrow, so it needn't be nearer the real one than the gap without."], "caution": "Some of these results are doubtful; see the notes after them.", "values": {"host_band_gap_eV": 1.22, "p_type_limit_above_valence_band_eV": 0.25, "n_type_limit_below_conduction_band_eV": 0.79, "growth_for_these_limits": "the best for each doping"}, "structure": {"cell": {"a": 8.771, "b": 4.334, "c": 9.632, "beta": 102}, "sites": [["Ag", "2e", 0.0758, 0.25, 0.0797], ["Ca", "2e", 0.1802, 0.25, 0.7575], ["Sb", "2e", 0.6698, 0.25, 0.6532], ["Te", "2e", 0.0972, 0.25, 0.3831], ["Te", "2e", 0.5792, 0.25, 0.3379], ["Te", "2e", 0.7372, 0.25, 0.9901]], "relaxed_in": "r²SCAN+rVV10", "starting_structure": "a calculated one from the Alexandria database"}, "ground_state": {"method": "r²SCAN+rVV10", "program": "our DFT code", "energy_above_hull_meV_per_atom": 73, "magnetic_order": "none"}, "notes_on_the_results": {"notes": ["Aligned by the mean electrostatic potential, HSE06's valence-band top lies 0.26 eV below r²SCAN+rVV10's, and its conduction-band bottom 0.06 eV above r²SCAN+rVV10's, whose gap is 0.90 eV with the supercell's settings. These values leave out spin–orbit coupling, which narrows the ground state's gap by 0.22 eV. The chemical potentials are bounded by the crystal's competing phases, calculated in our DFT code with r²SCAN+rVV10 at 0 K. Any lower form of its own formula is ignored. These energies put the crystal 73 meV per atom above its competing phases of other formulas, so it is taken as level with them, which narrows the chemical potentials' range or fixes them. No growth is in equilibrium with so unstable a crystal. Its own atoms' chemical potentials are on average 0.07 eV higher than those that are used, and one element's may be many times that, which could shift a limit either way.", "p-type limit: 0.25 eV, counted from the valence-band top into the gap. With the Fermi level there, interstitial Ag (+) costs nothing. By HSE06's edges that is too near the edge to tell whether p-type doping is hindered. This is with chemical potentials, counted from the elements at 0 K, of −0.06 eV for Ag, −3.74 eV for Ca, −0.14 eV for Sb and −0.12 eV for Te, in equilibrium with solid Ag₂Te from the Materials Project, solid CaTe from the Materials Project, solid Sb₂Te₃ from the Materials Project and solid AgSb₆Te₁₀ (structure by analogy). The limit depends on how stable solid AgSb₆Te₁₀ really is, for which only a predicted structure was used.", "In that growth, with the Fermi level at the valence-band top, the formation energies, in the order in which the donors would pin it, are −0.25 eV for interstitial Ag (+), −0.22 eV for Sb on Ca (+), 0.03 eV for interstitial Sb (3+), 0.56 eV for interstitial Ca (2+), 0.56 eV for Te on Ca (2+), 0.63 eV for interstitial Sb (2+, spin 1/2), 0.98 eV for Ag on Te (3+), 0.70 eV for Sb on Ag (2+), 0.41 eV for Te on Ca (+, spin 1/2), 1.71 eV for Ca on Te (4+), 0.97 eV for the Te vacancy (2+), 0.49 eV for Te on Sb (+), 1.64 eV for Te on Ag (3+), 0.67 eV for Te on Ag (+), 0.98 eV for Ca on Ag (+), 2.00 eV for Ca on Te (2+), 1.20 eV for Sb on Ag (+, spin 1/2), 1.38 eV for Ag on Te (+), 1.76 eV for the Te vacancy (+, spin 1/2) and 3.05 eV for Ca on Te (+, spin 1/2). Where a defect costs more at a greater charge, by these energies it never takes that charge with the Fermi level in the gap. Interstitial Ag (+) has 4 Te at 2.77 to 2.86 Å.", "n-type limit: 0.79 eV, counted from the conduction-band bottom into the gap. With the Fermi level there, Ag on Ca (−) costs nothing. This is with chemical potentials, counted from the elements at 0 K, of −0.02 eV for Ag, −3.64 eV for Ca, 0.00 eV for Sb and −0.21 eV for Te, in equilibrium with elemental Sb, solid Ag₂Te from the Materials Project, solid CaTe from the Materials Project and solid Sb₂Te₃ from the Materials Project.", "In that growth, with the Fermi level at the conduction-band bottom, the formation energies, in the order in which the acceptors would pin it, are −0.79 eV for Ag on Ca (−), −0.77 eV for Ca on Sb (−), −1.45 eV for the Ca vacancy (2−), −1.28 eV for Ag on Sb (2−), −1.54 eV for the Sb vacancy (3−), −0.38 eV for the Ag vacancy (−), −0.97 eV for Ag on Te (3−), −0.81 eV for the Te vacancy (3−, spin 1/2), −0.21 eV for Sb on Te (−), −0.26 eV for the Sb vacancy (2−, spin 1/2), −0.01 eV for the Te vacancy (2−), 0.13 eV for Ag on Te (2−, spin 1/2), 0.51 eV for Te on Ca (4−), 0.28 eV for Te on Ca (2−), 0.46 eV for Te on Ca (3−, spin 1/2), 0.74 eV for Ca on Te (4−), 0.62 eV for interstitial Te (3−, spin 1/2), 0.81 eV for interstitial Te (2−), 1.05 eV for Ca on Te (2−), 0.53 eV for Te on Ca (−, spin 1/2), 1.69 eV for Ca on Te (3−, spin 1/2), 1.15 eV for Ag on Te (−), 1.28 eV for interstitial Te (−, spin 1/2), 1.41 eV for the Te vacancy (−, spin 1/2) and 2.21 eV for Ca on Te (−, spin 1/2). Where a defect costs more at a greater charge, by these energies it never takes that charge with the Fermi level in the gap. Ag on Ca (−) has 5 Te at 2.90 to 3.03 Å and 1 Ag at 3.60 Å, where Ca had 7 Te at 3.22 to 3.53 Å and 3 Ag at 3.41 to 3.70 Å (of which 2 Ag are now 4.67 Å away and 3 Te are now 5.01 to 5.05 Å away), and lies 2.0 Å off the site.", "Interstitial Sb (5+), interstitial Sb (4+), Te on Ag (2+), Te on Ca (4+), Te on Ca (3+), Ag on Te (2+), Ca on Te (3+), Sb on Ag (4+), Sb on Ag (3+), Sb on Ca (3+) and Sb on Ca (2+) are left out, since each doesn't hold that charge here, and takes electrons from the valence band or from distant atoms. Whether a defect holds a charge was tested only in PBEsol or r²SCAN, so a state that is left out might be held with the Fermi level between r²SCAN's band edge and HSE06's. The p-type limit lies beyond r²SCAN's own band edge, so such a state could pin the Fermi level sooner. A hole or an electron in a wide orbital that is made of a band's own states is taken to move with that band's edge from r²SCAN to HSE06. The formation energies above include that change, which is 0.26 eV for the Te vacancy (+, spin 1/2), 0.51 eV for Te on Ag (3+), 0.51 eV for Te on Ca (2+), 0.26 eV for Te on Ca (+, spin 1/2), 0.26 eV for the Sb vacancy (2−, spin 1/2), 0.12 eV for Te on Ca (4−), 0.06 eV for Te on Ca (−, spin 1/2), 0.12 eV for Te on Ca (3−, spin 1/2), 0.26 eV for Ag on Te (2−, spin 1/2), 0.26 eV for Ca on Te (−, spin 1/2) and 0.26 eV for Ca on Te (3−, spin 1/2)."]}, "run_times": {"this_property": ["Our DFT code, r²SCAN single point, 2 runs (12 atoms): 12 s (30 k-points) and 23 s (120 k-points) on 4 vCPUs (AMD EPYC).", "Our DFT code, r²SCAN single point with band energies (12 atoms, 72 k-points, bands at 92 k-points): 21 s on 16 vCPUs (AMD EPYC).", "Our DFT code, r²SCAN single point with band energies, 3 runs (12 atoms): from 26 s (72 k-points, bands at 21 k-points) to 33 s (70 k-points, bands at 4 k-points) on 4 vCPUs, summing to 88 s.", "Our DFT code, HSE06 single point with band energies (12 atoms, 48 k-points, bands at 4 k-points): 3.1 min on 16 vCPUs (AMD EPYC).", "Our DFT code, HSE06 single point (12 atoms, 48 k-points): 1.9 min on 16 vCPUs (AMD EPYC).", "Our DFT code, r²SCAN DFPT Γ-point phonons, permittivity and Born charges with their ground state (12 atoms, 72 k-points, 216-point k-mesh for the density and further k-points of its own for the field's response): 8.4 min on 16 vCPUs (Intel Xeon).", "pydefect, finite-size charge corrections, 164 runs: 2 to 4 s each on 4 vCPUs, summing to 6.5 min.", "Its runs, timed or not, include those on the perfect crystal, and any on an element, but not those behind its hull of competing phases."]}}